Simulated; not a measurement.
{"formula": "Y2Ni3CuSi4", "space_group": "P-4m2", "property": "orbital make-up of the electronic states", "method": {"name": "r²SCAN, with Löwdin's projections of the states", "program": "our DFT code", "known_error": "In our tests on 61 crystals, our DFT code and VASP agreed within 0.05 eV on a centre and 1 point on a share nine times in ten, but another choice of orbitals often changes a share by 10 to 60% of itself, and typically moves a centre by 0.1 eV, or by 0.3 for an early metal's d and 0.7 for a metal's p."}, "notes": ["Our DFT code projects the states on free atoms' orbitals, made orthogonal by Löwdin's method, and our own script averages over energy, so counts and shares are approximate.", "A shell's centre is the mean energy of the middle 80% of its filled states, over all its element's atoms, and its marks are the means around their 10% and 90% points. Its count includes its share of the bonds, so a formally empty shell has one too.", "Energies are from the Fermi level, and states are counted down to −12 eV, or −17 for Y 4d and Si 3p. A shell may have gaps between its marks, so its centre is a mean and needn't be a level. Weight in a distant band can pull a mark far out, and the centre too.", "Densities of states are of both spins, and are converged to about 5%, except beside narrow peaks and in dips. Those at the Fermi level are averaged over about 0.1 eV, so beside a steep edge they take in its tail.", "The rest of the states lies in shells that aren't named, such as most elements' outer s, or in no orbital, as between the atoms. Most metals' empty p shells aren't projected on, so their neighbours' counts and shares take in part of that weight.", "The d shell of Y is wide enough to take in part of the neighbours' states, so its weight in the filled states and at the Fermi level can be too high."], "values": {"filled_shells": {"Y 4d": {"electrons_per_atom": 2.3, "centre_eV": -2.89, "lower_mark_eV": -8.0, "upper_mark_eV": -0.4}, "Ni 3d": {"electrons_per_atom": 8.9, "centre_eV": -2.44, "lower_mark_eV": -4.1, "upper_mark_eV": -1.1}, "Cu 3d": {"electrons_per_atom": 9.7, "centre_eV": -3.81, "lower_mark_eV": -4.8, "upper_mark_eV": -2.4}, "Si 3p": {"electrons_per_atom": 3.1, "centre_eV": -3.62, "lower_mark_eV": -6.8, "upper_mark_eV": -0.8}}, "states_at_the_fermi_level_per_eV_per_atom": 0.35, "mean_states_per_eV_per_atom_in_ranges_from_the_fermi_level": {"−1.5 to 0 eV": 0.63, "−0.3 to 0 eV": 0.43, "0 to 0.3 eV": 0.34, "0 to 1.5 eV": 0.3}, "shares_at_the_fermi_level_percent": {"Ni 3d": 30, "Si 3p": 29, "Y 4d": 27, "Cu 3d": 3, "the rest": 11}, "states_at_the_fermi_level_per_eV_per_atom_of_its_element": {"Y 4d": 0.48, "Ni 3d": 0.35, "Cu 3d": 0.12, "Si 3p": 0.26}}, "structure": {"cell": {"a": 3.951, "c": 9.516}, "sites": [["Y", "2g", 0, 0.5, 0.2517], ["Ni", "1a", 0, 0, 0], ["Ni", "2g", 0, 0.5, 0.6231], ["Cu", "1b", 0.5, 0.5, 0], ["Si", "1c", 0.5, 0.5, 0.5], ["Si", "1d", 0, 0, 0.5], ["Si", "2g", 0, 0.5, 0.8655]], "relaxed_in": "r²SCAN", "starting_structure": "a calculated one from the Alexandria database"}, "ground_state": {"method": "r²SCAN", "program": "our DFT code", "energy_above_hull_meV_per_atom": 3, "magnetic_order": "none"}, "notes_on_the_results": {"notes": ["Within 1.5 eV of the Fermi level the density of states, per eV and atom and averaged over about 0.1 eV, is highest (0.88) at −0.95 eV. Within 1.5 eV of the Fermi level it is lowest (0.19) at the upper end of that range."]}, "run_times": {"this_property": ["Our DFT code, r²SCAN single point with density of states (10 atoms, 324 k-points, 2,023-point k-mesh for the density of states): 28 s on 16 vCPUs (AMD EPYC)."]}}